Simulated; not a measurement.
{"formula": "MoS0.5Te1.5", "space_group": "P6_3/mmc", "property": "random alloy", "of": {"alloy": "Mo(S1-xTex)2", "x": 0.75}, "method": {"name": "r²SCAN+rVV10 on a special quasirandom cell of 90 atoms, at 0 K and without the entropy of mixing; the gap is HSE06's without spin–orbit coupling, self-consistent on one k-point, plus what a dense mesh adds in the end members, and with degenerate band edges averaged", "program": "The DFT code, and icet 4.0 for the arrangement", "known_error": "In our tests on 150 semiconductors to which it gave 1 to 4 eV, HSE06 missed the measured gap by 0.3 eV on average, and was up to about 1 eV too narrow in ionic ones; in 15 alloys, mostly of tetrahedral semiconductors, its bowing was 0.2 eV off on average."}, "notes": ["The distances are means over each shared site's 3 nearest atoms.", "The formation energy is relative to bcc Mo, trigonal Te and orthorhombic S₈.", "Coordinates of k are in the reciprocal axes of the conventional cell."], "values": {"band_gap_eV": 1.25, "band_gap_with_spin_orbit_eV": 1.24, "gap_type": "indirect", "valence_top_at": "Γ", "conduction_bottom_at": "near k = (0.18, 0.18, 0)", "least_direct_gap_eV": 1.67, "gaps_to_the_conduction_edge_at_other_points_eV": {"K": 1.55}, "bowing_at_this_x_eV": 0.29, "end_members_gaps_in_this_structure_eV": {"MoS2": 1.47, "MoTe2": 1.24}, "mixing_energy_meV_per_atom": 22.5, "interaction_parameter_eV_per_shared_site": 0.18, "formation_energy_eV_per_atom": -0.455, "density_g_per_cm3": 6.97, "volume_Å3_per_atom": 24.09, "volume_above_vegards_law_percent": 2.1, "mean_nearest_neighbour_distances_Å": {"Mo–S": 2.42, "Mo–Te": 2.72}}, "structure": {"cell": {"a": 3.438, "c": 14.119}, "sites": [["Mo", "2c", "1/3", "2/3", 0.25], [{"S": 0.25, "Te": 0.75}, "4f", "1/3", "2/3", 0.6268]], "relaxed_in": "r²SCAN+rVV10", "starting_structure": "one between the relaxed MoS2 and MoTe2, both begun in the structure of MoS2, which is a measured one from the Crystallography Open Database"}, "ground_state": {"method": "r²SCAN+rVV10", "program": "dft", "energy_above_hull_meV_per_atom": 22}, "notes_on_the_results": {"notes": ["The structure is the supercell's average, in MoS2's symmetry, and the atoms lie up to 0.41 Å from its sites. A learned potential took the relaxation's first steps, and DFT finished it.", "Another structure of this formula, one from the Materials Project in space group P3m1, lies 62 meV per atom above the crystal."]}, "run_times": {"this_property": ["r²SCAN+rVV10 single point, 5 runs (6 atoms): from 6 s (432 k-points) to 21 s (120 k-points) on 4 vCPUs, summing to 68 s.", "r²SCAN+rVV10 relaxation, 5 runs (6 atoms): from 13 s (432 k-points, 4 steps) to 36 s (98 k-points, 10 steps) on 4 vCPUs, summing to 2.0 min.", "r²SCAN+rVV10 relaxation (90 atoms, 2×2×2 k-mesh, 6 steps): 16 min on 16 vCPUs (AMD EPYC).", "r²SCAN+rVV10 single point with band energies, 7 runs (6 atoms): from 4 s (98 k-points, bands at 21 k-points) to 14 s (15 k-points, bands at 4 k-points) on 4 vCPUs, summing to 54 s.", "r²SCAN+rVV10 single point with band energies (90 atoms, 1 k-point, bands at 5 k-points): 4.1 min on 16 vCPUs (AMD EPYC).", "The learned potential PET-MAD, first guess at the structure, which DFT may not use (6 atoms): 13 s on 4 vCPUs (AMD EPYC).", "The learned potential PET-MAD, relaxations of the shaken end members, with the choice of their supercell (90 atoms): 44 s on 4 vCPUs (AMD EPYC).", "HSE06 single point with band energies, 4 runs (6 atoms, bands at 4 k-points): from 20 s (15 k-points) to 60 s (128 k-points) on 16 vCPUs, summing to 3.0 min.", "icet and the learned potential PET-MAD, search for a special quasirandom structure, and its relaxation to start DFT from (90 atoms): 1.9 min on 4 vCPUs (AMD EPYC).", "r²SCAN+rVV10+SOC single point with band energies, 2 runs (6 atoms, 15 k-points, bands at 4 k-points): 30 to 56 s each on 4 vCPUs (Intel Xeon).", "HSE06 single point with unfolded bands (90 atoms, 1 k-point, bands at 3 k-points): 17 min on 32 vCPUs (AMD EPYC).", "Together these used 16 vCPU-hours.", "Its runs, timed or not, include those on its pure end members."]}}